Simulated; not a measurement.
{"subject": "InAlP₂ with Sn on 3.12% of the Al sites (3.4×10²⁰ cm⁻³)", "series": ["Dopants on 3.12% of the Al sites of InAlP₂ (3.4×10²⁰ cm⁻³)", "Sn on Al in InAlP₂"], "host": {"name": "InAlP₂", "space_group": "P-4m2", "conventional_vectors_ang": {"a": [0.0, -4.016, 0.0], "b": [4.016, 0.0, 0.0], "c": [0.0, 0.0, 5.694]}, "about": "Its lattice was relaxed beforehand in our DFT code, with r²SCAN. It's an ordered model of an alloy whose real crystals are usually disordered.", "conduction_edge_at": "M", "valence_edge_at": "Γ"}, "cell": {"about": "One neutral dopant in a periodic cell with the undoped lattice, so the dopants form an ordered array, all of them substitutional, with no pairs, clusters or compensating defects. It doesn't show whether so much can be dissolved, or how much of it would be active in a real sample. In particular, one neutral dopant can't form a negative DX centre by taking another's electron.", "formula": "In32Al31P64Sn", "nearest_dopants_apart_ang": 16.1, "vectors_ang": [[16.066, 0.0, 0.0], [0.0, 16.066, 0.0], [8.033, 8.033, 11.388]]}, "structure": {"method": "r²SCAN in VASP 6.6.1 (our patched build), on a k-mesh of 3×3×3, through Γ, with our own optimiser. PBEsol first relaxed 6 starts with no symmetry in a cell of 64 atoms: the dopant on its site, with its neighbours moved out or in, with a bond broken in either of two ways, and shaken. r²SCAN then relaxed the lowest few there, each with the symmetry that it nearly had, and the best once more with no symmetry and a bond stretched. The lowest, and up to three others that might be lower at this concentration, were then relaxed in this cell. A form with less symmetry is taken only if it's lower by about 0.03 eV. In r²SCAN, a dopant whose valence differs from the replaced atom's began with a moment, and unless one is given lost it, or was lower without it. A hybrid's own relaxation, which wasn't run, might trap a carrier that this leaves free.", "site": "Al site, beside 4 P", "point_group": "-42m", "keeps_the_site's_symmetry": true, "dopant's_move_ang": 0.0, "bonds_ang": ["P 2.601", "P 2.601", "P 2.601", "P 2.601"], "moment_bohr_magnetons": 0.82, "the_replaced_atom's_bonds_ang": ["P 2.389", "P 2.389", "P 2.389", "P 2.389"], "atoms_near_the_dopant_ang": ["Sn 0.000 0.000 0.000", "P -2.187 0.000 -1.407", "P 0.000 -2.187 1.407", "P 0.000 2.187 1.407", "P 2.187 0.000 -1.407", "In -2.029 -2.043 -2.880", "In 2.043 2.028 2.880", "In -2.029 2.043 -2.880", "In 2.043 -2.029 2.880", "In 2.029 -2.043 -2.880", "In 2.029 2.043 -2.880", "In -2.043 2.028 2.880", "In -2.043 -2.029 2.880", "Al 0.000 4.081 0.001", "Al 0.000 -4.081 0.001", "Al 4.081 0.000 -0.001", "Al -4.081 0.000 -0.001"]}, "lattice_strain": {"method": "r²SCAN in VASP 6.6.1 (our patched build): the doped cell's stress, less the undoped cell's and corrected for the plane waves' cutoff and the forces left on its atoms, over the host's stiffness. This is the strain that would free the cell, to first order, averaged over the dopant's orientations. It includes the free carriers' own effect. The bands below are at the undoped lattice, and the gap's further change is the undoped host's under this strain, in r²SCAN.", "known_error": "Against measured lattices, for 17 dopants in Si, Ge, diamond, GaAs, GaSb and two oxides, the median error in the strain over the dopants' density was 0.25 Å³, or 9%, with every sign right, which passed our check. In those oxides, Nb's in SrTiO₃ was 1% too large, and Sn's in In₂O₃ 37% too small. It has no layered host.", "mean_linear_strain_percent": 0.175, "by_axis_percent": {"across c": 0.197, "along c": 0.129}, "linear_strain_over_the_dopants'_density_ang3": 5.14, "gap's_further_change_eV": 0.011}, "bands": {"method": "Each method is a self-consistent run in VASP 6.6.1 (our patched build) on the structure above, with a Gaussian smearing of 0.08 eV and no spin–orbit coupling. Our own script unfolds its orbitals by projecting them on the host's Bloch states. A doped cell's band edge is where most of the weight of the host's edge state has gone, so the dopant's own states may lie in the gap beyond it. Where the dopant splits degenerate states, an edge or valley is the mean of those that fold onto one k-point of the cell. Changes are from the same cell with no dopant, and an edge's own shift is against the mean potential at the cores of the host's atoms beyond the dopant's neighbours. A share on an atom is that of the weight within all the atoms' spheres. Carriers count as free where over half of their orbital (or 35%, if that gives a whole number of them) lies on the host's few states nearest the edge, or nearly all on its nearest dozen, and the edge itself holds some. Two filled orbitals that share one such state evenly count as one. The plane waves reach 330 eV, with the PAW files Al_GW, In_d_GW, P_GW and Sn_d. Levels are from the doped cell's valence edge, and their ranges are over the k-points that were run. The dopant's own are the states with over a quarter of their weight on it, within the energies that were looked at.", "known_error": "Which of a dopant's carriers are bound, and its own levels, weren't checked against measurements, and one dopant in a cell can't be a mixture of charge states. Mo on 6.25% of In₂O₃'s In sites has no free electrons here in HSE06, though measured Mo-doped films have 2 to 5×10²⁰ cm⁻³. In our tests on F in ZnO and Al in Si, a cutoff of 620 eV with finer grids moved the meta-GGAs' change of gap, Fermi level and mass by at most 1%. For Al in 54 atoms of Si, a finer k-mesh moved HSE06's by 3%, 1% and under 1%. The array's shape matters. For 147 dopants in two shapes of cell, scaled to one concentration, r²SCAN's change of gap differed by a median of 0.012 eV (28% of it), and for one in ten by over 0.04 eV, or more than its own size. ", "r²SCAN, a meta-GGA": {"k_mesh": "3×3×3, through Γ", "spin": "It was started with a moment, and the array's moments are all parallel. An edge's level is the two spins' mean.", "outcome": "The dopant mixes so strongly with the host's conduction band that its electrons are neither clearly free nor clearly bound, so they are given no number, Fermi level or mass.", "moment_bohr_magnetons": {"cell": 0.82, "in_the_dopant's_sphere": 0.13, "in_its_neighbours'": 0.27}, "undoped_gap_eV": 1.919, "gap_change_eV": -0.004, "conduction_edge": {"shift_eV": -0.016, "weight_kept_percent": 99, "on_the_dopant_percent": 1.6, "minority_spin_over_majority_eV": 0.006}, "valence_edge": {"shift_eV": -0.012, "weight_kept_percent": 99, "on_the_dopant_percent": 0.3, "minority_spin_over_majority_eV": 0.006}, "next_valleys": [{"band": "conduction", "at": "0.21 of the way from Γ to Z", "from_the_edge_when_undoped_eV": 0.133, "change_eV": -0.006}, {"band": "conduction", "at": "R", "from_the_edge_when_undoped_eV": 0.264, "change_eV": 0.011}], "impurity_bands_in_the_gap": [{"spin": "majority", "mean_eV": 1.83, "range_eV": [1.6, 1.9], "filled_percent": 86, "on_the_dopant_percent": 29, "on_its_neighbours_percent": 45, "can_hold_electrons": 1}], "dopant's_own_levels": [{"shell": "s", "lies": "in the gap", "spin": "majority", "mean_eV": 1.83, "range_eV": [1.6, 1.9], "filled_percent": 86, "on_the_dopant_percent": 29}], "energies_looked_at_eV": [-1.2, 3.5]}, "TASK, a meta-GGA made for band gaps": {"k_mesh": "3×3×3, through Γ", "spin": "It was started with a moment, and the array's moments are all parallel. An edge's level is the two spins' mean.", "outcome": "It gives no free carriers.", "moment_bohr_magnetons": {"cell": 0.98, "in_the_dopant's_sphere": 0.17, "in_its_neighbours'": 0.36}, "undoped_gap_eV": 2.309, "gap_change_eV": 0.02, "conduction_edge": {"shift_eV": 0.011, "weight_kept_percent": 99, "on_the_dopant_percent": 0.2, "minority_spin_over_majority_eV": 0.005}, "valence_edge": {"shift_eV": -0.009, "weight_kept_percent": 99, "on_the_dopant_percent": 0.3, "minority_spin_over_majority_eV": 0.012}, "gap_between_the_cell's_filled_and_empty_bands_at_the_k_points_run_eV": 0.134, "next_valleys": [{"band": "conduction", "at": "0.21 of the way from Γ to Z", "from_the_edge_when_undoped_eV": 0.373, "change_eV": -0.041}, {"band": "conduction", "at": "R", "from_the_edge_when_undoped_eV": 0.367, "change_eV": -0.013}], "impurity_bands_in_the_gap": [{"spin": "majority", "mean_eV": 2.13, "range_eV": [1.95, 2.19], "filled_percent": 98, "on_the_dopant_percent": 30, "on_its_neighbours_percent": 50, "can_hold_electrons": 1}], "dopant's_own_levels": [{"shell": "s", "lies": "in the gap", "spin": "majority", "mean_eV": 2.13, "range_eV": [1.95, 2.19], "filled_percent": 98, "on_the_dopant_percent": 30}], "energies_looked_at_eV": [-1.2, 3.9], "notes": ["The cell's own gap is narrower than that between these edges, since other states lie between them.", "This method puts another state lowest at the conduction edge's k-point than the others do, so its edge and its change of gap are that state's."]}, "LAK, a meta-GGA made for gaps and bonding": {"k_mesh": "3×3×3, through Γ", "spin": "It was started with a moment, and the array's moments are all parallel. An edge's level is the two spins' mean.", "outcome": "It gives no free carriers.", "moment_bohr_magnetons": {"cell": 0.99, "in_the_dopant's_sphere": 0.17, "in_its_neighbours'": 0.33}, "undoped_gap_eV": 2.322, "gap_change_eV": -0.006, "conduction_edge": {"shift_eV": -0.015, "weight_kept_percent": 99, "on_the_dopant_percent": 1.6, "minority_spin_over_majority_eV": 0.007}, "valence_edge": {"shift_eV": -0.009, "weight_kept_percent": 99, "on_the_dopant_percent": 0.3, "minority_spin_over_majority_eV": 0.008}, "gap_between_the_cell's_filled_and_empty_bands_at_the_k_points_run_eV": 0.193, "next_valleys": [{"band": "conduction", "at": "0.21 of the way from Γ to Z", "from_the_edge_when_undoped_eV": 0.137, "change_eV": -0.023}, {"band": "conduction", "at": "R", "from_the_edge_when_undoped_eV": 0.323, "change_eV": 0.01}], "conduction_band_at_the_level_that_one_electron_for_each_dopant_would_reach": {"slope_over_the_undoped_band's": 0.97, "at_each_pair_of_k_points": [0.98, 0.96, 0.98, 0.96], "with_only_the_seven_nearest_put_down_to_the_array": 0.96, "with_the_array's_own_slowing": 0.95, "weight_kept_percent": 93, "on_the_dopant_percent": 5.1, "mostly_in_its_shell": "s", "on_the_replaced_atom_when_undoped_percent": 0.6}, "impurity_bands_in_the_gap": [{"spin": "majority", "mean_eV": 2.05, "range_eV": [1.85, 2.12], "filled_percent": 99, "on_the_dopant_percent": 30, "on_its_neighbours_percent": 47, "can_hold_electrons": 1}], "dopant's_own_levels": [{"shell": "s", "lies": "in the gap", "spin": "majority", "mean_eV": 2.05, "range_eV": [1.85, 2.12], "filled_percent": 99, "on_the_dopant_percent": 30}], "energies_looked_at_eV": [-1.2, 3.8], "notes": ["The cell's own gap is narrower than that between these edges, since other states lie between them."]}, "no_result": {"HSE06": "It wasn't run in this cell."}, "agreement": "The methods that give one agree on the number of free carriers. At the undoped lattice the gap changes by no more than 0.01 eV in r²SCAN and LAK, and widens in TASK."}, "run_times": ["PBEsol relaxation of a doped cell in VASP, 6 runs (64 atoms): 368 to 701 s each on 8 vCPUs (AMD EPYC, Intel Xeon).", "r²SCAN relaxation of a doped cell in VASP, 3 runs (64 to 128 atoms): 1,180 to 7,871 s each on 32 vCPUs (AMD EPYC, Intel Xeon).", "r²SCAN bands of the doped cell in VASP (128 atoms): 5,975 s on 32 vCPUs (AMD EPYC).", "r²SCAN bands of the undoped cell in VASP (128 atoms): 2,247 s on 32 vCPUs (AMD EPYC).", "TASK bands of the doped cell in VASP (128 atoms): 4,893 s on 32 vCPUs (Intel Xeon).", "TASK bands of the undoped cell in VASP (128 atoms): 2,359 s on 32 vCPUs (AMD EPYC).", "LAK bands of the doped cell in VASP (128 atoms): 4,099 s on 32 vCPUs (Intel Xeon).", "LAK bands of the undoped cell in VASP (128 atoms): 2,776 s on 32 vCPUs (Intel Xeon).", "r²SCAN stress of the doped cell in VASP (128 atoms): 5,398 s on 32 vCPUs (AMD EPYC).", "r²SCAN stress of the undoped cell in VASP (128 atoms): 1,958 s on 32 vCPUs (AMD EPYC)."]}